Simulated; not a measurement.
{"formula": "La2PdO4", "space_group": "I4/mmm", "property": "effective masses", "method": {"name": "HSE06 with spin–orbit coupling and without phonons, as the bare bands' conductivity masses, averaged over each edge's carriers at 300 K", "program": "dft"}, "notes": ["Coordinates of k are in the reciprocal axes of the conventional cell.", "The remaining notes are on the crystal's structure and ground state.", "A real form can lie above another if it is made at high pressure or temperature. DFT can also misrank two forms, as r²SCAN puts rutile above anatase, and hcp Co above bcc."], "caution": "Some of these results are doubtful; see the notes after them.", "structure": {"cell": {"a": 4.064, "c": 12.59}, "sites": [["La", "4e", 0, 0, 0.3493], ["Pd", "2a", 0, 0, 0], ["O", "4c", 0, 0.5, 0], ["O", "4d", 0, 0.5, 0.25]], "relaxed_in": "r²SCAN", "starting_structure": "a measured one from the Crystallography Open Database"}, "values": {"electron_mass_mₑ": 0.25, "electron_mass_in_the_lightest_direction_mₑ": 0.17, "electron_mass_in_the_heaviest_direction_mₑ": "over 50", "electron_density_of_states_mass_mₑ": 1.1, "effective_density_of_conduction_states_at_300_K_per_cm3": 2.7e+19, "hole_mass_mₑ": 2.2, "hole_mass_in_the_lightest_direction_mₑ": 1.5, "hole_mass_in_the_heaviest_direction_mₑ": "over 50", "hole_density_of_states_mass_mₑ": 12, "effective_density_of_valence_states_at_300_K_per_cm3": 1.1e+21}, "ground_state": {"method": "r²SCAN", "program": "dft", "energy_above_hull_meV_per_atom": 43, "magnetic_order": "none"}, "notes_on_the_results": {"notes": ["Electrons at 300 K, from the DFT code's levels in HSE06, with spin–orbit coupling. The sums are on a k-mesh of 27,648 points, which is filled where there are carriers. HSE06's levels were found at 70 distinct points, and give a gap of 0.57 eV. The electrons lie in one valley at the zone-boundary point k = (0, 0, 1).", "Over all their valleys, the conductivity mass is 0.17 mₑ in the ab plane and over 1000 along c, with a harmonic mean of 0.25. The density-of-states mass is 1.05 mₑ, and so the complexity factor is 8.7, which is that mass over the conductivity mass's harmonic mean in all three directions, both unrounded, to the power 3/2. Among the calculated states within 0.1 eV of the edge, the next band lies at least 4.22 eV higher at the same wavevector.", "A mass over 50 mₑ is only rough.", "Holes at 300 K, from the DFT code's levels in HSE06, with spin–orbit coupling. The sums are on a k-mesh of 7,744 points, which is filled where there are carriers. HSE06's levels were found at 467 distinct points, and give a gap of 0.56 eV. The holes lie in valleys at the zone-boundary point k = (0.5, 0.5, 0).", "Over all their valleys, the conductivity mass is 1.49 mₑ in the ab plane and 130 along c, with a harmonic mean of 2.22. The density-of-states mass is 12.3 mₑ, and so the complexity factor is 13.1, which is that mass over the conductivity mass's harmonic mean in all three directions, both unrounded, to the power 3/2. Among the calculated states within 0.1 eV of the edge, the next band lies at least 0.12 eV lower at the same wavevector.", "The remaining notes are on the crystal's structure and ground state.", "Another structure of this formula, one from Alexandria in space group Cmce, lies 18 meV per atom below the crystal."], "on_the_method": {"known_error": "We have no test on so narrow a gap, and in our tests on 15 crystals without moments and with gaps over 1 eV, HSE06's electron masses were typically 10% from the measured ones, while holes' are less sure."}}, "run_times": {"this_property": ["HSE06 single point with band energies (7 atoms, 147 k-points, bands at 3 k-points): 66 s on 16 vCPUs (Intel Xeon).", "HSE06 single point (7 atoms, 147 k-points): 23 s on 16 vCPUs (Intel Xeon).", "r²SCAN single point with band energies, 2 runs (7 atoms, 75 k-points): 6 s (bands at 50 k-points) and 7 s (bands at 49 k-points) on 4 vCPUs (Intel Xeon).", "HSE06+SOC single point with band energies, 30 runs (7 atoms, 75 k-points): from 62 s (bands at 2 k-points) to 18 min (bands at 26 k-points) on 16 vCPUs, summing to 4.1 h.", "Together these used 66 vCPU-hours."]}}